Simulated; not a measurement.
{"formula": "Sr3AlSb3", "space_group": "Cmce", "property": "point defect", "of": {"defect": "interstitial Sb"}, "method": {"name": "HSE06 supercell at one k-point, with the atoms held where r²SCAN+rVV10 left them after a search in PBEsol, and corrected for its size", "program": "VASP 6.6.1, with our DFT code for the band gap and the permittivities, and pydefect 0.10.1 for the correction", "known_error": "This sort of defect wasn't checked systematically, but donors' levels deeper than 0.1 eV were 0.3 eV from measured ones on average, and anion vacancies' 0.5 eV."}, "notes": ["Charges from +3 to −3 were calculated, in a supercell of 56 atoms whose images lie 10.8 Å apart. There, at one k-point, VASP relaxed 23 defect structures with PBEsol, and then, with r²SCAN+rVV10, the best at each charge that the defect held. A relaxation stops, often at its first step in the second functional, once it is predicted to gain under 4 meV more in the first or 8 meV in the second, and that gain is counted. One that runs out of steps may have up to 50 meV left. The size correction (after Kumagai and Oba) uses a static permittivity of 15.0 to 16.7 by axis.", "Only a few of its possible places were calculated, so a lower one may have been missed. Only the nearest neighbours are listed, so longer bonds may be left out.", "The remaining notes are on the crystal's structure and ground state.", "Without spin–orbit coupling, a narrow gap in r²SCAN+rVV10 of a compound of Sb, Te, Hg or Tl can be too wide as well as too narrow.", "With spin–orbit coupling a gap in r²SCAN+rVV10 is usually too narrow, so it needn't be nearer the real one than the gap without."], "caution": "The crystal's structure or ground state is in some doubt; see the notes after the results.", "values": {"host_band_gap_eV": 1.02, "stable_charges": [1, -1], "transition_levels": [{"charges": "+1/-1", "above_valence_band_eV": 0.65, "below_conduction_band_eV": 0.37}]}, "structure": {"cell": {"a": 20.421, "b": 6.906, "c": 13.524}, "sites": [["Sr", "8f", 0, 0.1888, 0.1466], ["Sr", "16g", 0.1758, 0.1968, 0.8703], ["Al", "8d", 0.4138, 0, 0], ["Sb", "8f", 0, 0.2125, 0.3929], ["Sb", "16g", 0.1605, 0.2115, 0.6223]], "relaxed_in": "r²SCAN+rVV10", "starting_structure": "a calculated one from the Materials Project"}, "ground_state": {"method": "r²SCAN+rVV10", "program": "our DFT code", "energy_above_hull_meV_per_atom": 0, "magnetic_order": "none"}, "notes_on_the_results": {"notes": ["VASP then ran HSE06 on five of the defect's structures and on the perfect cell, with the atoms held. Those are the states that were stable in r²SCAN or might become so, and the hybrid hasn't tested any other charge. The valence-band top is the perfect cell's highest level, moved by r²SCAN's step from its k-point to the true top, and the gap of 1.0 eV is HSE06's by our DFT code. These values leave out spin–orbit coupling, which narrows the ground state's gap by 0.18 eV.", "As the Fermi level rises through the gap, the defect's charge goes from +1 to −1. (+1/−1) lies 0.65 eV above the valence-band top and 0.37 eV below the conduction-band bottom. It takes more than one electron at once (negative U), and there the charge 0 lies 0.21 eV higher.", "Counting from the valence-band top, the study from r²SCAN+rVV10's energies, in the same gap, has (+1/−1) at 0.63 eV.", "At a charge of −1, it has 1 Al at 2.52 Å, 1 Sb at 2.84 Å and 3 Sr at 3.10 Å, and one Sb atom has moved 0.9 Å away from it. At a charge of +1, it has 3 Sb at 2.90 to 3.10 Å, 3 Sr at 3.12 to 3.32 Å and 1 Al at 3.18 Å, and one Sr atom has moved 0.8 Å away from it.", "The remaining notes are on the crystal's structure and ground state.", "The ground state's band edges weren't searched for again with spin–orbit coupling, so its gap with that may be too wide."]}, "run_times": {"this_property": ["Our DFT code, r²SCAN single point (28 atoms, 12 k-points): 20 s on 4 vCPUs (Intel Xeon).", "Our DFT code, r²SCAN single point (28 atoms, 48 k-points): 72 s on 16 vCPUs (Intel Xeon).", "Our DFT code, r²SCAN single point with band energies, 3 runs (28 atoms): from 20 s (45 k-points, bands at 4 k-points) to 64 s (45 k-points, bands at 49 k-points) on 16 vCPUs (Intel Xeon), summing to 1.9 min.", "Our DFT code, HSE06 single point (28 atoms, 6 k-points): 78 s on 32 vCPUs (Intel Xeon).", "Our DFT code, r²SCAN DFPT Γ-point phonons, permittivity and Born charges with their ground state (28 atoms, 45 k-points, 128-point k-mesh for the field's response in a reduced basis): 33 min on 32 vCPUs (Intel Xeon).", "pydefect, finite-size charge corrections, 30 runs: 2 to 3 s each on 4 vCPUs (AMD EPYC), summing to 68 s.", "Its runs, timed or not, include those on the perfect crystal, and the semilocal search for the defect's structures."]}}